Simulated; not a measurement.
{"fragment": "Ru(chd)(CO)3", "formula": "RuC9H8O3", "covered_by": "O*, 8 in the cell, or 5.0 a nm²", "abbreviations": {"chd": "1,3-cyclohexadiene, C6H8"}, "face": "Ru(0001)", "about": "Part of a network of reactions for the thermal atomic layer deposition of Ru on itself. The slab was cut from the crystal at rev-vdW-DF2's lattice (a = 2.711, c = 4.276 Å), and is 6.4 Å thick, with its lowest 50% of atoms held. In rev-vdW-DF2's tests of this slab with Cl, CO and an adatom, a finer k-mesh than the energies' moved an energy of adsorption by up to 0.01 eV (0.5%), a wider cell (where the site was the same) by 0.01 eV (0.6%), and more held layers by 0.07 eV (3.3%), where the percentages are of those energies' mean size.", "method": "Plane-wave PAW DFT in our DFT code. rev-vdW-DF2 made the structures and vibrations, from starts that learned potentials proposed, and r²SCAN+rVV10, optB88-vdW and RPBE are single points on those structures. optB88-vdW is close kin to rev-vdW-DF2, so their agreement shows little. RPBE has no dispersion, so it binds large fragments too weakly, to the slab and to each other. A star marks what is adsorbed. Energies are electronic, with no zero-point energy unless they say so. PET-MAD ran with D3 dispersion. The slab is Ru100, with its lowest 50 atoms held, in a cell of 1.59 nm² by 27.5 Å, with a dipole correction. Its k-mesh is 2×2 shifted for structures and 3×3 shifted for energies, which are extrapolated from a Gaussian smearing of 0.2 eV. Each energy had a search for lower electronic states. rev-vdW-DF2's also tested for a magnet, and the other methods have spin only where it found one. In a bond or a structure the slab's atoms are marked (s) and the layer's (l), and z is from the slab's highest atom under the layer alone. Atoms count as bonded within 1.22 times the sum of their covalent radii plus 0.1 Å, and hollows of different stacking aren't told apart. Wavenumbers are with the slab held still, so by the reduced mass the stretch of a bond to one of its atoms is too low, by up to about half where that atom is much the lighter. The layer is held still too, so the stretch of a heavy atom's bond to one of its light atoms can be several times too low. The layer's copies are spectators, and whatever the equation names is added to them. Every structure has that same count, which stay whole on the slab but are arranged anew, and its energy is taken against the layer alone, as its own search arranged it, which needn't be the lowest way. What is added can squeeze the spectators into the rest of a small cell, which can cost more than on a wide face at this coverage. Only a metal atom that is added, bare or in a complex, may bond to spectators, and not if one of its ligands is their like. Any other bond to one counts as another species, and so as another step. Whether such a layer would form, or last at a process's temperature, isn't tested here.", "the_layer_alone_in_rev-vdW-DF2": {"copies_by_their_bonds": {"O to 3 Ru": 8}}, "known_errors": ["Against 9 binding energies of H, O and small molecules on Ru, Rh and Ir, derived from measurements, the mean absolute error was 0.33 eV (29% of the mean size) in rev-vdW-DF2, 0.49 (43%) in r²SCAN+rVV10, 0.33 (29%) in optB88-vdW and 0.29 (25%) in RPBE. In rev-vdW-DF2, all of them were too strong. RPBE's error is mostly that of NH₃ and two alkanes, which it binds too weakly or not at all. In rev-vdW-DF2, 7 differences between them of over 0.2 eV (0.61 on average) were 25% off, and 100% had the right sign. So rev-vdW-DF2 missed our pass mark (0.2 eV and 25%, with differences under 50% off and 85% right in sign). Trends between faces are barely tested. No measured case had a halogen, a precursor or a large ligand, or was on Mo or a compound.", "In all 26 whole reactions that were checked against tabulated enthalpies (of metal halides, carbonyls and RuO₄), all four methods put the way from the gaseous precursor to the film too far uphill, by a mean 1.6 to 1.9 eV a molecule (47% to 57% of the mean size). Their spread doesn't show this error, and how it's shared among the steps is unknown.", "That check is of clean faces. Among spectators only two values were checked, water's binding among O on Ru and CO's barrier to burning among O on Rh (with 0.44 of a layer, against the measured 0.5), and the mean absolute error was 0.18 eV (20% of the mean size) in rev-vdW-DF2, 0.33 (37%) in r²SCAN+rVV10, 0.18 (21%) in optB88-vdW and 0.27 (30%) in RPBE. These are too few for a pass.", "A lower arrangement may exist. A fragment that is no step's reactant has seldom had such a start.", "Of 161 random states and tops on covered faces, a search twice as long from another seed found one lower by over 0.1 eV for 29 (18%), by 1.12 eV at most, and only a higher one for 25. It found one for 1 of the 2 that had none.", "In 14 random cases with no spin in the narrower cells, VASP's r²SCAN+rVV10 gave the saddles' heights over their two ends within 0.008 eV of this program's on average (1.0% of their mean size), and 0.04 eV at worst."], "search": "The learned potential PET-MAD relaxed 56 starts, and then 32 changes to the lowest. The starts brought the free molecule down onto the layer or into a hole in it, or took its poses from the clean face, so a lower form may lie behind a barrier. Another learned potential relaxed the lowest again. DFT relaxed 5 of the proposed structures.", "reaction": "Ru(chd)(CO)3(g) → Ru(chd)(CO)3*", "its_energy_eV": {"covered": {"rev-vdW-DF2": -3.0, "r²SCAN+rVV10": -3.63, "optB88-vdW": -2.72, "RPBE": -0.27, "range": "3.36 eV, 140% of their mean size (0.91 eV without RPBE)", "signs": "agree"}, "clean": {"rev-vdW-DF2": -3.74, "r²SCAN+rVV10": -4.39, "optB88-vdW": -3.45, "RPBE": -1.2}}, "rise_from_the_clean_face_eV": {"rev-vdW-DF2": 0.74, "r²SCAN+rVV10": 0.76, "optB88-vdW": 0.73, "RPBE": 0.93, "range": "0.20 eV, 25% of their mean size (0.03 eV without RPBE)", "signs": "agree"}, "entrance": "PET-MAD pressed the molecule through the layer onto the slab and lifted it off in several ways, and DFT relaxed only the highest point of the lowest one or two, with the height of its centre held and springs that keep its bonds from stretching far, which can raise it. A point whose layer then moved by over 0.8 Å is passed over, so the easiest way in may be lower. It lay 2.2 Å from the slab, and at -0.42 eV against the free molecule in rev-vdW-DF2. So no clear barrier over the gas was seen, but the potential may hide one further in. In rev-vdW-DF2 it takes 0.7 eV/Å to hold it there, so it's on a steep slope, and the top lies elsewhere.", "in_rev-vdW-DF2": {"bonded": "Ru to 3 Ru; C to 3 Ru (×3); O to 1 Ru (×3)", "bonded_on_the_clean_face": "Ru to 3 Ru; C to 3 Ru (×3); O to 1 Ru (×3)", "bonds_to_the_slab_Å": {"Ru1–Ru(s)": [2.75, 2.75, 2.76], "C16–Ru(s)": [2.2, 2.22, 2.25], "O17–Ru(s)": [2.14], "C18–Ru(s)": [2.15, 2.2, 2.34], "O19–Ru(s)": [2.15], "C20–Ru(s)": [2.17, 2.19, 2.35], "O21–Ru(s)": [2.17]}, "own_bonds_Å": {"Ru1–C2": 2.19, "Ru1–C4": 2.19, "C2–C4": 1.43, "Ru1–C6": 2.26, "C4–C6": 1.43, "C6–C8": 1.51, "C8–C11": 1.54, "Ru1–C14": 2.26, "C2–C14": 1.43, "C11–C14": 1.51, "Ru1–C16": 1.97, "C16–O17": 1.25, "Ru1–C18": 1.99, "C18–O19": 1.25, "Ru1–C20": 2.0, "C20–O21": 1.25}, "bader_charge_e": -1.14, "bader_charges_e": {"Ru1": 0.74, "C2": -0.1, "C4": -0.1, "C6": -0.1, "C8": 0.06, "C11": 0.06, "C14": -0.1, "C16": 0.42, "O17": -1.06, "C18": 0.39, "O19": -1.05, "C20": 0.39, "O21": -1.06}, "work_function_eV": {"the_layer_alone": 5.69, "with_it": 4.84}, "wavenumbers_cm-1": "54 74 78 107 115 132 146 157 168 198 259 298 301 312 332 355 359 387 417 419 430 449 457 505 515 535 548 611 617 780 820 833 856 879 920 932 979 1002 1003 1061 1113 1132 1170 1214 1255 1306 1330 1397 1412 1416 1428 1429 1445 1449 1457 2911 2922 2988 2999 3052 3056 3090 3101", "to_the_nearest_spectators_Å": ["C16–O(l) 2.84", "C16–O(l) 2.92", "O19–O(l) 3.26"], "structure_Å": "Ru1 0.00 0.00 2.37; C2 -0.17 0.94 4.34; H3 -0.67 1.91 4.38; C4 -0.91 -0.28 4.34; H5 -2.00 -0.29 4.38; C6 -0.14 -1.46 4.09; H7 -0.69 -2.37 3.83; C8 1.22 -1.64 4.72; H9 1.07 -2.03 5.74; H10 1.77 -2.42 4.17; C11 2.01 -0.32 4.73; H12 2.97 -0.45 4.21; H13 2.26 -0.02 5.77; C14 1.23 0.79 4.09; H15 1.78 1.70 3.84; C16 1.56 -0.92 1.59; O17 2.60 -1.49 1.99; C18 -1.61 -0.84 1.56; O19 -2.58 -1.48 2.01; C20 -0.10 1.83 1.57; O21 -0.02 2.98 2.05; Ru(s) 0.07 -1.61 0.13; Ru(s) -1.37 0.80 0.11; Ru(s) 1.42 0.76 0.13; Ru(s) 2.81 -1.63 -0.14; Ru(s) -2.70 -1.59 -0.13; Ru(s) 0.04 3.19 -0.11; O(l) 2.94 1.54 1.20; O(l) 0.04 -3.37 1.18; O(l) -5.25 -3.14 1.14"}, "run_times": ["a search for a fragment's layers with the learned potential PET-MAD (137 atoms): 3,325 s on 16 vCPUs (AMD EPYC).", "anneals by molecular dynamics, and relaxations with a learned potential, and not DFT (108 atoms): 91 s on one shared H100.", "relaxations with a learned potential, and not DFT, 2 runs (108 to 129 atoms): 1 to 2 s each on one shared H100.", "rev-vdW-DF2 relaxation of a slab in our DFT code, 9 runs (108 to 129 atoms): 76 to 4,624 s each on 16 vCPUs (AMD EPYC, Intel Xeon).", "rev-vdW-DF2 single point on a slab in our DFT code, with a search for lower electronic states, 6 runs (108 to 129 atoms): 48 to 3,405 s each on 16 vCPUs (AMD EPYC, Intel Xeon).", "a search for a fragment's poses with the learned potential PET-MAD (121 atoms): 662 s on 16 vCPUs (AMD EPYC).", "a search for a fragment's poses among spectators with the learned potential PET-MAD, 2 runs (129 atoms): 991 to 1,165 s each on 16 vCPUs (AMD EPYC).", "r²SCAN+rVV10 single point on a slab in our DFT code, with a search for lower electronic states, 4 runs (108 to 129 atoms): 284 to 451 s each on 16 vCPUs (AMD EPYC).", "optB88-vdW single point on a slab in our DFT code, with a search for lower electronic states, 4 runs (108 to 129 atoms): 93 to 561 s each on 16 vCPUs (AMD EPYC, Intel Xeon).", "RPBE single point on a slab in our DFT code, with a search for lower electronic states, 4 runs (108 to 129 atoms): 75 to 193 s each on 16 vCPUs (AMD EPYC, Intel Xeon).", "rev-vdW-DF2 force constants of an adsorbate by finite differences in our DFT code, 4 runs (129 atoms): 1,311 to 2,702 s each on 16 vCPUs (AMD EPYC, Intel Xeon).", "rev-vdW-DF2 relaxation with a molecule's height held in our DFT code, with the learned potential PET-MAD choosing the steps, 2 runs (129 atoms): 350 to 481 s each on 16 vCPUs (AMD EPYC).", "a run of our DFT code that needed more memory (129 atoms): 293 s on 16 vCPUs (AMD EPYC).", "rev-vdW-DF2 single point on a slab in our DFT code, with a search for lower electronic states (129 atoms): 495 s on 32 vCPUs (AMD EPYC)."]}